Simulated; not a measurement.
{"formula": "MgScGaO4", "space_group": "Imma", "property": "point defect", "of": {"defect": "Mg on Sc's site"}, "method": {"name": "r²SCAN supercell at one k-point, searched from several starting structures in PBEsol, relaxed in VASP, given its energies by single points in our DFT code, corrected for its size, and set against HSE06's band edges", "program": "VASP 6.6.1 for the supercells' structures, with our DFT code for their energies, our DFT code for the band edges and the permittivity, and pydefect 0.10.1 for the correction", "known_error": "This sort of defect wasn't checked systematically, but donors' levels deeper than 0.1 eV were 0.4 eV from measured ones on average, and anion vacancies' 0.6 eV, and localised holes were up to 0.8 eV too deep; formation energies were 0.5 eV off for Schottky and Frenkel pairs, nearly all in halides, and a like calculation of neutral oxygen vacancies was 0.8 eV off. All those tests but the oxygen vacancies' had VASP's energies for the supercells, and not our DFT code's. The cells weren't relaxed again in our DFT code, which would usually change the energies only slightly. A capture's relaxation and emission peak are more sensitive to that."}, "notes": ["Charges from +1 to −1 were calculated, in a supercell of 84 atoms whose images lie 10.3 Å apart. There, at one mean-value k-point, away from Γ, VASP relaxed nine defect structures with PBEsol, and then, with r²SCAN, the best at each charge that the defect held. A relaxation stops, often at its first step in the second functional, once it is predicted to gain under 4 meV more in the first or 8 meV in the second, and that gain is counted. One that runs out of steps may have up to 50 meV left. The size correction (after Kumagai and Oba) uses a static permittivity of 11.2 to 12.2 by axis.", "The remaining notes are on the crystal's structure and ground state.", "The gap in r²SCAN is typically 20 to 30% too narrow, by our tests."], "caution": "Some of these results are doubtful; see the notes after them.", "values": {"host_band_gap_eV": 4.78, "stable_charges": [0, -1], "further_charges_may_be_stable": true, "transition_levels": [{"charges": "0/-1", "above_valence_band_eV": 1.28, "below_conduction_band_eV": 3.5, "kind": "hole localised at the defect"}], "formation_energy_with_fermi_level_at_valence_band_top_eV": {"0": 1.2, "-1": 2.48}, "formation_energy_with_fermi_level_in_mid_gap_eV": 0.09, "growth_for_these_energies": {"favours_the_defect": "most", "chemical_potentials_from_elements_at_0_K_eV": {"Mg": -4.85, "Sc": -7.99}, "in_equilibrium_with": ["the phases into which the crystal would decompose, in its place", "O₂ gas at 1000 K and 1 bar", "solid MgO from the Materials Project", "solid Sc₂O₃ from the Materials Project"]}, "opposite_growth": {"chemical_potentials_from_elements_at_0_K_eV": {"Mg": -2.35, "Sc": -4.24}, "in_equilibrium_with": ["the phases into which the crystal would decompose, in its place", "elemental Ga", "solid MgO from the Materials Project", "solid Sc₂O₃ from the Materials Project", "solid MgGa₂O₄ from OQMD"], "adds_to_formation_energy_eV": 1.25}, "unpaired_electrons": {"0": 1, "-1": 0}, "capture_of_a_carrier": {"charge_before": 0, "captures": "electron", "zero_phonon_line_eV": 3.5, "relaxation_energy_eV": 1.28, "mean_phonon_energy_meV": 55, "huang_rhys_factor": 23.2, "classical_barrier_to_nonradiative_capture_eV": 0.96, "emission_peak_if_radiative_eV": 2.22, "emission_width_at_300_K_eV": 0.7}}, "structure": {"cell": {"a": 5.943, "b": 6.068, "c": 8.454}, "sites": [["Mg", "4c", 0.25, 0.25, 0.25], ["Sc", "4a", 0, 0, 0], ["Ga", "4e", 0, 0.25, 0.6293], ["O", "8h", 0, 0.007, 0.2468], ["O", "8i", 0.2435, 0.25, 0.0031]], "relaxed_in": "r²SCAN", "starting_structure": "a calculated one from the Alexandria database"}, "ground_state": {"method": "r²SCAN", "program": "our DFT code", "energy_above_hull_meV_per_atom": 36, "magnetic_order": "none"}, "notes_on_the_results": {"notes": ["Aligned by the mean electrostatic potential, HSE06's valence-band top lies 0.77 eV below r²SCAN's, and its conduction-band bottom 0.38 eV above r²SCAN's, whose gap is 3.63 eV with the supercell's settings. Unless it is said below, a deep level stays put while those edges move, so its depth changes by that edge's shift.", "The formation energies and levels are from single points in our DFT code with r²SCAN, at the same k-point, on the structures that VASP relaxed: the perfect cell's and the defect's at charges of +1, 0 and −1, and also as the trapped hole distorts it. The elements' energies are our DFT code's too, as the chemical potentials are. The structures, the spins, the orbitals that decide which states count and the relaxation that follows a capture are VASP's. So are r²SCAN's own gap and band edges above, and the energy by which the perfect crystal traps a carrier, which therefore compares only roughly with the energies here.", "At the level (0/−1) the hole is localised on a single O (one with 1 Ga and 3 Mg neighbours). Its energy is taken from the orbital that it empties, in the distorted cell with that orbital filled, since r²SCAN would spread it out, and moves with the valence-band top from r²SCAN to HSE06. It isn't known whether the defect can turn positive, since no starting structure put a second hole into the first one's distortion.", "At a charge of −1, it has 6 O at 2.09 Å, where Sc had 6 O at 2.09 Å. At a charge of 0 the defect has the localised hole. 79% of its orbital is on one O. The O's bond to Ga, of 1.86 Å, lengthens by 0.09 Å, and its 3 bonds to Mg, of 2.05 to 2.08 Å, lengthen by between 0.14 and 0.28 Å.", "These energies put the crystal 36 meV per atom above its competing phases of other formulas, so it is taken as level with them, which narrows the chemical potentials' range or fixes them.", "At a charge of 0 the defect can capture an electron from the conduction-band bottom, which frees 3.50 eV. The atoms then move, by 2.3 amu^½ Å in mass-weighted distance, and give 1.28 eV to phonons, so the emission peaks at 2.22 eV. Of that relaxation, 0.36 eV is the correction for the cell's size, mostly for the ions' polarisation beyond it. The motion and its forces are only those within the cell. By the forces that set off that motion, the phonons' mean energy is 55 meV, and so the Huang–Rhys factor is 23. That makes the band 0.63 eV wide at half its height in the cold, and 0.70 eV at 300 K. The two states' parabolas cross 0.96 eV up, which is the classical barrier to capture without light. Any error in HSE06's gap passes into these energies. Stiff modes rule the phonons' mean energy, so the Huang–Rhys factor is a lower bound. In our tests in GaN, this method's emission peaks were 0.15 to 0.9 eV too low.", "By this method a hole also traps itself in the perfect crystal, by 0.59 eV, so no more than the rest of its depth binds it to the defect.", "With the Fermi level at the valence-band top, the formation energy is 2.60 eV at a charge of +1. By these runs that charge is never stable, and in a larger cell the defect may not keep it.", "O₂ is taken as no richer than at 1000 K and 1 bar, and all else is at 0 K. With the Fermi level less than 2.30 eV below the conduction-band bottom its energy is below zero, so it would form until it had pushed the Fermi level back.", "Only the nearest neighbours are listed, so longer bonds may be left out. HSE06 often makes so wide a gap too narrow, by a few tenths of an eV or, in the widest, by over 2 eV, so levels may lie further from one edge or both than is given, and one just inside the true gap may be missed. The edges' error also passes into the formation energies of charged states, and of those with a shallow or localised carrier."]}, "run_times": {"this_property": ["Our DFT code, r²SCAN single point (14 atoms, 4×4×4 k-mesh): 8 s on 4 vCPUs (Intel Xeon).", "Our DFT code, HSE06 single point with band energies (14 atoms, 45 k-points, bands at 2 k-points): 18 s on 16 vCPUs (AMD EPYC).", "Our DFT code, r²SCAN single point with band energies (14 atoms, 5×5×5 k-mesh, bands at 4 k-points): 10 s on 4 vCPUs (Intel Xeon).", "Our DFT code, r²SCAN DFPT Γ-point phonons, permittivity and Born charges with their ground state (14 atoms, 4×4×4 k-mesh, further k-points of its own for the field's response): 21 s on 16 vCPUs (AMD EPYC).", "pydefect, finite-size charge corrections, 13 runs: 1 to 3 s each on 4 vCPUs (AMD EPYC), summing to 24 s.", "Our DFT code, r²SCAN single point, 5 runs (84 atoms, 1 k-point): from 20 s to 51 s (spin-polarised) on 4 vCPUs (Intel Xeon), summing to 2.4 min.", "Our DFT code, r²SCAN single point with band energies (14 atoms, 5×5×5 k-mesh, bands at 16 k-points): 11 s on 4 vCPUs (Intel Xeon).", "Its runs, timed or not, include those on the perfect crystal, and any on an element, but not those behind its hull of competing phases."]}}